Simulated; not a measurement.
{"material": "amorphous Sb₅₀S₂₈Te₂₂", "family": "selector and phase-change alloys", "design": {"base": "Sb", "second": "S", "second_percent": 28, "third": "Te", "third_percent": 22, "fourth": null, "fourth_percent": 0}, "nominal_atomic_percent": {"S": 28.0, "Sb": 50.0, "Te": 22.0}, "method": "One cell of this glass, which learned potentials quenched from the melt and DFT then relaxed. One cell's values scatter about the glass's. The melts were cooled under a load, which was chosen to bring six trial glasses near their measured densities. So fast a quench leaves more disorder than a real glass has, and the composition may really crystallise or unmix. VASP then calculated the cells in r²SCAN+rVV10 at one k-point, without spin. A cell counts as relaxed if no force is over 0.15 eV/Å. A learned potential proposes how the ions follow a strain or a field, and directions in which it slides are pinned. That can leave one cell's modulus a fifth too high. The moduli are Voigt's averages, an upper bound. Neighbours are counted within 0.4 Å of the sum of their covalent radii but not across four-membered rings, and their means are over the atoms. The mean bond length averages each kind of bond's median. The formation energy is from the elements' crystals and molecules, whose runs had their own cutoff and k-meshes, with no correction. The electrons' responses are plain r²SCAN's. The spectrum is of independent electrons on a finer mesh, with the empty bands raised by HSE06's shift. Tauc's line is fitted where α is 100,000 to 400,000 per cm. The index is at 1550 nm, from that spectrum alone. The index leaves out the defects' absorption, below the Tauc gap or under 0.25 eV in r²SCAN. A nearly gapless cell's index can be a fifth from the others'.", "check_against_measurements": {"summary": "Against measurements on chalcogenide films and glasses, this method's mean error, and its root-mean-square error in a change, were: density 3% low and 4% (32 cases, and 1 with no value); Young's modulus 14% low and 20% (32 cases); index 7% high and 11% (18 cases); dielectric constant κ 4% high and 24% (8 cases, and 2 with no value); Tauc gap 22% low and 29% (27 cases). Over amorphous materials of all sorts, they were 1% high and 2% for 50 bond lengths, and 1% high and 13% for 53 coordination numbers. Between like materials the Tauc gap did no better than predicting no change. There were too few cases to judge dielectric constant κ. No formation energy or thermal conductivity was compared.", "properties": {"density": {"bar": "met", "least_change_taken_as_resolved": "10%"}, "Young's modulus": {"bar": "missed, with an error in a change of 20%, against a bar of 13% and 44% for predicting no change", "least_change_taken_as_resolved": "22%"}, "refractive index": {"bar": "missed, with an error in a change of 11%, against a bar of 3.5% and 22% for predicting no change", "least_change_taken_as_resolved": "13%"}, "mean bond length": {"bar": "missed, with an error in a change of 2.7% among films, against a bar of 2% and 22% for predicting no change", "least_change_taken_as_resolved": "4%"}, "mean coordination number": {"bar": "missed, with an error in a change of 13% (15% among films), against a bar of 10% and 69% for predicting no change", "least_change_taken_as_resolved": "17%"}}, "failed": {"Tauc gap, between like materials": "an error in a change of 29%, against a bar of 9% and 24% for predicting no change"}}, "atoms_in_the_cell": {"S": 28, "Sb": 50, "Te": 22}, "density_g_per_cm3": 5.098, "youngs_modulus_gpa": 19.206, "mean_coordination": 2.58, "mean_bond_length_angstrom": 2.72, "formation_energy_ev_per_atom": -0.066, "refractive_index": 4.047, "tauc_gap_ev": 0.863, "bulk_modulus_gpa": 17.047, "shear_modulus_gpa": 7.318, "hse06_gap_between_levels_at_gamma_ev": 1.074, "failures": ["It gave no response to a field. The electrons didn't reach self-consistency."], "structure_from_the_learned_potential": {"cubic_cell_side_angstrom": 14.452, "positions_angstrom": {"S": [[6.535, 2.641, 8.382], [8.658, 14.068, 8.449], [8.207, 6.338, 2.881], [5.751, 13.617, 12.458], [3.272, 5.964, 10.207], [5.579, 6.566, 7.219], [13.645, 12.969, 5.294], [0.99, 10.121, 10.857], [2.767, 12.881, 14.363], [2.012, 9.752, 0.301], [0.422, 2.839, 2.188], [2.524, 14.232, 3.61], [4.723, 2.555, 11.523], [5.574, 6.372, 13.147], [3.594, 2.613, 5.326], [3.722, 12.176, 8.924], [6.634, 10.031, 8.282], [12.935, 9.534, 4.466], [14.046, 6.095, 3.793], [8.702, 10.877, 11.282], [11.622, 3.168, 8.02], [13.191, 8.36, 1.225], [2.369, 4.596, 13.511], [7.097, 4.022, 5.292], [10.46, 4.626, 5.381], [6.786, 0.39, 5.274], [2.992, 1.67, 8.627], [0.239, 7.288, 12.812]], "Sb": [[1.334, 7.064, 9.084], [8.305, 9.861, 2.157], [14.369, 0.523, 3.374], [11.21, 13.84, 8.587], [12.163, 11.772, 3.715], [5.545, 4.367, 0.033], [14.227, 9.557, 13.754], [5.445, 1.299, 13.674], [5.323, 8.397, 4.505], [2.566, 7.564, 1.332], [13.066, 3.784, 3.624], [13.108, 9.925, 6.951], [1.277, 11.524, 5.691], [8.243, 1.519, 6.936], [5.949, 11.749, 9.991], [3.849, 3.758, 7.539], [2.171, 11.803, 2.942], [7.842, 3.707, 11.469], [8.989, 0.98, 11.634], [2.447, 8.308, 4.388], [11.725, 1.316, 6.407], [13.401, 11.235, 9.955], [5.158, 11.34, 4.373], [11.347, 6.365, 12.742], [0.006, 6.3, 0.691], [1.902, 5.475, 4.46], [10.576, 10.418, 12.831], [8.209, 13.806, 2.783], [2.595, 14.084, 6.168], [2.09, 3.597, 11.282], [7.925, 5.918, 7.588], [10.21, 7.366, 1.863], [9.172, 9.384, 9.316], [5.522, 2.876, 3.817], [13.249, 2.554, 14.148], [5.13, 8.091, 9.145], [8.996, 4.082, 3.444], [5.15, 0.983, 9.661], [11.726, 0.163, 0.456], [10.346, 4.792, 10.576], [3.159, 6.91, 12.906], [11.528, 2.401, 11.684], [13.412, 2.364, 9.511], [8.441, 4.298, 14.244], [5.188, 12.095, 14.329], [8.019, 11.477, 4.499], [2.377, 12.165, 11.0], [5.37, 13.217, 6.634], [11.096, 7.015, 5.044], [2.726, 0.863, 0.279]], "Te": [[0.841, 1.103, 12.557], [2.822, 8.921, 7.445], [13.977, 12.195, 1.548], [4.536, 10.127, 11.864], [4.737, 5.348, 2.574], [8.869, 7.359, 13.741], [11.352, 4.608, 1.422], [10.666, 11.472, 7.078], [0.343, 13.448, 9.036], [5.513, 14.093, 2.005], [8.971, 1.257, 0.009], [12.411, 7.22, 7.557], [11.738, 8.534, 10.896], [11.347, 0.866, 3.16], [0.056, 1.834, 5.942], [8.725, 12.103, 0.465], [5.598, 9.066, 1.72], [7.821, 7.033, 10.295], [12.281, 12.605, 12.193], [8.755, 8.235, 6.136], [1.133, 4.903, 7.236], [13.909, 4.862, 10.767]]}}, "structure_relaxed_by_dft": {"cubic_cell_side_angstrom": 14.72, "positions_angstrom": {"S": [[6.491, 2.716, 8.52], [8.529, 14.53, 8.682], [8.482, 6.519, 3.271], [5.664, 13.803, 12.728], [3.62, 5.41, 10.019], [6.023, 6.659, 7.485], [13.183, 13.303, 5.316], [0.892, 10.304, 10.985], [2.726, 13.304, 0.056], [2.152, 10.058, 0.096], [0.333, 2.812, 2.187], [2.372, 14.234, 3.977], [4.901, 2.416, 11.631], [5.641, 6.521, 13.257], [3.365, 2.743, 5.238], [3.69, 12.387, 9.193], [6.716, 10.068, 8.563], [12.808, 9.82, 4.75], [14.555, 6.26, 3.585], [8.87, 11.214, 11.437], [11.603, 3.069, 8.267], [13.7, 8.609, 1.246], [2.443, 4.755, 13.469], [6.818, 4.01, 5.214], [10.272, 4.164, 5.512], [6.499, 0.308, 5.462], [2.968, 1.936, 8.607], [0.241, 7.526, 12.989]], "Sb": [[1.465, 7.268, 9.059], [8.723, 10.038, 2.089], [14.34, 0.278, 3.745], [10.987, 14.069, 8.849], [12.087, 11.89, 3.634], [5.684, 4.516, 14.562], [14.549, 9.765, 13.933], [5.514, 1.276, 13.831], [5.464, 8.677, 4.42], [2.798, 7.834, 0.926], [13.421, 3.896, 3.649], [13.661, 10.802, 6.895], [1.68, 10.982, 5.651], [8.045, 1.527, 6.974], [5.957, 11.866, 10.148], [3.893, 4.013, 7.546], [2.019, 11.961, 2.95], [8.195, 3.94, 11.632], [9.389, 1.23, 11.882], [2.608, 8.673, 3.936], [11.758, 1.187, 6.635], [13.584, 11.525, 10.2], [5.343, 11.567, 4.065], [11.564, 6.685, 13.199], [0.169, 6.551, 0.63], [2.071, 5.835, 4.467], [10.656, 10.67, 13.036], [8.303, 14.037, 2.687], [2.621, 13.688, 6.432], [2.232, 3.73, 11.19], [8.28, 5.877, 8.078], [10.81, 7.26, 3.012], [9.488, 9.625, 9.577], [5.192, 2.91, 3.719], [13.694, 2.89, 14.595], [5.4, 8.066, 9.436], [8.749, 4.118, 3.578], [5.053, 1.022, 9.629], [11.985, 0.562, 0.464], [10.721, 5.094, 10.946], [3.235, 6.993, 12.838], [11.885, 2.667, 12.06], [13.493, 2.403, 9.712], [8.62, 4.646, 14.419], [5.065, 12.353, 14.632], [8.187, 11.663, 4.39], [2.334, 12.311, 11.255], [5.493, 13.031, 6.577], [11.569, 6.257, 5.684], [2.807, 1.017, 0.353]], "Te": [[0.741, 1.172, 13.134], [3.302, 8.912, 7.634], [14.134, 12.41, 1.681], [4.564, 10.325, 12.071], [4.739, 5.461, 2.365], [9.049, 7.484, 14.121], [11.542, 4.839, 1.692], [10.676, 11.677, 7.446], [0.352, 13.767, 9.451], [5.593, 14.414, 1.965], [9.252, 1.316, 14.71], [13.624, 8.159, 7.939], [11.977, 8.802, 11.217], [11.55, 1.17, 3.166], [14.535, 1.563, 6.308], [8.766, 12.383, 0.425], [6.093, 9.057, 1.653], [8.23, 7.138, 10.632], [12.481, 12.765, 12.515], [9.559, 8.008, 6.682], [1.179, 5.131, 7.147], [14.31, 4.98, 10.597]]}}, "run_times": ["melt and quench on a learned NEP in LAMMPS, and an anneal on PET-MAD-S 1.6, 6 runs (100 atoms): 879 to 1,109 s each on 4 vCPUs (AMD EPYC).", "r²SCAN+rVV10 relaxation in VASP, 6 runs (100 atoms): 1,063 to 1,479 s each on 16 vCPUs (AMD EPYC, Intel Xeon).", "r²SCAN response to a field in VASP, with no result, 2 runs: 6,597 to 9,078 s each on 16 vCPUs (AMD EPYC).", "r²SCAN+rVV10 elastic constants in VASP, 6 runs (100 atoms): 1,100 to 3,497 s each on 16 vCPUs (AMD EPYC, Intel Xeon).", "HSE06 levels in VASP, 4 runs (100 atoms): 159 to 225 s each on 16 vCPUs (AMD EPYC, Intel Xeon).", "r²SCAN optical spectrum in VASP, 4 runs (100 atoms): 508 to 716 s each on 16 vCPUs (AMD EPYC, Intel Xeon).", "r²SCAN response to a field in VASP, 2 runs (100 atoms): 4,862 to 5,898 s each on 16 vCPUs (AMD EPYC, Intel Xeon).", "r²SCAN+rVV10 force constants in VASP, 2 runs (100 atoms): 653 to 887 s each on 16 vCPUs (AMD EPYC)."]}